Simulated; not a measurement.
{"formula": "HfAl2Ge", "space_group": "I4/mmm", "property": "surface energy and work function", "of": {"face": "(0 0 1)", "terminations": ["HfGe, with 2 Al at 2.26 Å beneath it as cut", "2 Al, with HfGe at 2.26 Å beneath it as cut"]}, "method": {"name": "r²SCAN on a slab", "program": "dft", "known_error": "In our r²SCAN tests, work functions were 0.2 eV too low on average and up to 0.7 (37 faces of 16 crystals), and five elements' mean surface energies within 21% of measurement; compounds' are untested."}, "notes": ["The surface stress is rough: in our test on one face of a metal, it went from 0.8 to 1.9 N/m with the mesh and the thickness.", "The cut breaks 26.8 Al–Ge (2.98 Å) and 26.8 Hf–Al (2.98 Å) bonds per nm², for the two new faces together.", "The slab's two sides differ, so its energy and stress are their means, and any pair of numbers is in the order of the terminations.", "The slab is bare and stoichiometric. A learned potential (PET-OMat) chose its cut and starting positions, from which r²SCAN relaxed it, with its middle held. A reconstruction may have been missed, and no other thickness was tried.", "The values leave out spin–orbit coupling."], "structure": {"cell": {"a": 3.862, "c": 9.057}, "sites": [["Hf", "2a", 0, 0, 0], ["Al", "4d", 0, 0.5, 0.25], ["Ge", "2b", 0, 0, 0.5]], "relaxed_in": "r²SCAN", "starting_structure": "a calculated one from the Alexandria database", "slab": {"atoms": 12, "thickness_A": 13.6, "surface_cell": {"a": 3.86, "b": 3.86, "gamma": 90.0}}}, "values": {"mean_surface_energy_J_per_m2": 1.28, "work_function_eV": [4.05, 4.4], "mean_tensile_surface_stress_averaged_over_directions_N_per_m": 2.6, "outer_atoms_move_out_from_slab_middle_A": [{"Hf": 0.01, "Ge": 0.32}, {"Al": 0.11}]}, "ground_state": {"method": "r²SCAN", "program": "dft", "energy_above_hull_meV_per_atom": 33, "magnetic_order": "none"}, "run_times": {"this_property": ["The learned potential PET-OMat, first guess at the structure, which DFT may not use (4 atoms): 11 s on 4 vCPUs (AMD EPYC).", "The learned potential PET-OMat, screening and relaxations of candidate slabs, 3 runs (at most 112 atoms): from 19 s (1 face) to 3.4 min (12 faces) on 16 vCPUs (AMD EPYC), summing to 4.2 min.", "r²SCAN relaxation in a fixed cell (28 atoms, 49 k-points, cell with vacuum, 6 steps): 1.7 min on 4 vCPUs (AMD EPYC 9R45).", "r²SCAN relaxation in a fixed cell, 3 runs (cell with vacuum): from 20 s (12 atoms, 100 k-points, 6 steps) to 73 s (32 atoms, 35 k-points, 6 steps) on 16 vCPUs, summing to 1.9 min.", "r²SCAN single point, 6 runs: from 39 s (4 atoms, 2,940 k-points) to 2.2 min (28 atoms, 110 k-points, cell with vacuum) on 4 vCPUs (Intel Xeon), summing to 7.0 min.", "r²SCAN single point, 2 runs (cell with vacuum): 19 s (16 atoms, 196 k-points) and 1.8 min (32 atoms, 88 k-points) on 16 vCPUs.", "Together these used 2.8 vCPU-hours.", "These runs were for 4 cuts of its faces together."]}}